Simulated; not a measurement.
{"formula": "Ca2Pt4Zn5", "space_group": "Fmmm", "property": "optical response and colour of a metal", "method": {"name": "r²SCAN", "program": "dft", "known_error": "In our tests on 21 metals, its reflectance near 633 nm missed the measured one by 4 percentage points in the median, but by 19 to 28 in copper, TiN and AuAl₂, and in an earlier test by 38 in VN."}, "notes": ["The spectrum is that of independent particles, without local fields or spin–orbit coupling. The free electrons' damping isn't calculated, but taken as 0.1 eV. The transitions between bands are smeared by 0.1 eV, and their lifetimes, which would smooth peaks and dips, are left out.", "A reflectance is a flat surface's at normal incidence, and the colour is that of its mirror reflection in daylight. They and ε are means over polarisations. The film is free-standing and has that mean ε, and the sunlight is AM1.5G. The sphere is far smaller than the wavelength, and a value for a range is a mean over photon energy.", "The lowest plasmon is taken as the first energy at which ε₁ rises through zero with an ε₂ under 2, or under 5 if that zero is sharp. The strongest peak of energy loss can lie far higher. Over 8 eV ε₁ often grazes zero, so the plasmon can be many eV wide, and another zero could have counted. Its energy hasn't been tested against measurement."], "structure": {"cell": {"a": 5.377, "b": 9.462, "c": 15.873}, "sites": [["Ca", "8i", 0, 0, 0.3503], ["Pt", "16m", 0, 0.1554, 0.1272], ["Zn", "4a", 0, 0, 0], ["Zn", "8e", 0.25, 0.25, 0], ["Zn", "8f", 0.25, 0.25, 0.25]], "relaxed_in": "r²SCAN", "starting_structure": "a calculated one from the Alexandria database"}, "values": {"unscreened_plasma_energy_of_free_electrons_eV": 3.9, "least_unscreened_plasma_energy_over_polarisations_eV": 2.23, "polarisation_of_plasmon_and_onset": "along c", "lowest_plasmon_eV": 11.08, "interband_onset_eV": null, "reflectance_percent": {"450 nm": 52, "550 nm": 57, "633 nm": 63, "650 nm": 64}, "permittivity_at_633_nm": {"ε1": -8.8, "ε2": 14}, "interband_ε2": {"0.5 eV": 72, "0.75 eV": 42, "1 eV": 39, "1.25 eV": 35, "1.5 eV": 27, "2 eV": 13, "3 eV": 8.3, "5 eV": 6.1}, "plasmonic_quality_−ε1/ε2_at_633_nm": 0.63, "colour_CIELAB": {"L*": 81, "a*": 1, "b*": 6, "C*": 6}, "sunlight_absorbed_by_an_opaque_piece_percent": 38, "daylight_through_a_10_nm_film_percent": 33, "width_of_hyperbolic_range_eV": 0.0, "absorption_of_a_small_sphere_in_water_um2_per_um3": {"400 to 700 nm": 22, "700 to 1350 nm": 4.1}, "mean_interband_ε2_from_800_to_2500_nm": 41}, "ground_state": {"method": "r²SCAN", "program": "dft", "energy_above_hull_meV_per_atom": 74, "magnetic_order": "none"}, "notes_on_the_results": {"notes": ["The free electrons' plasma energy is 3.90 eV (2.2 along a, 3.2 along b and 5.5 along c). The plasmon is given for light polarised along c, where the crystal conducts best. That polarisation's ε₁ first rises through zero at 7.13 eV, but with an ε₂ of 2.1 that is too damped to count as a plasmon. With such a loss a zero counts only if its width is under a fifth of its energy, and this one's width is 2.22 eV. The lowest zero that is sharp, or has little loss, is the plasmon at 11.08 eV.", "For light polarised along c, the ε₂ of the transitions between bands is already over 1 at 0.3 eV, the lowest energy that is looked at, so no onset is given. A clear window, in which it stays under 1 just above the plasmon, is looked for only where the plasmon lies under 5 eV.", "At 633 nm, by axis, ε is −3.6 + 14i along a, −5.2 + 15i along b and −18 + 12i along c. Depending on the polarisation, it reflects 54% along a, 57% along b and 78% along c, a contrast of 24 points.", "The absorption of a small sphere of it in water has no strong, clear peak between 0.5 and 5 eV, but rises to 74 μm² per μm³ by 5 eV. The sphere's plasmon needs ε₁ near −3.5 and a small ε₂.", "From 3.59 eV to 5.28 eV, ε₁ is negative for one polarisation and positive for another, and that is the widest of several such stretches. But to count as hyperbolic it has to be larger in size than ε₂ in both, and no such range is 0.05 eV wide. Within that stretch it comes nearest at 4.68 eV, where ε is −0.80 + 7.2i along a, 1.8 + 5.4i along b and −2.6 + 5.7i along c."]}, "run_times": {"this_property": ["r²SCAN single point with independent-particle optics (11 atoms, 324 k-points, 167 bands, k·p interpolation between the k-points): 3.1 min on 4 vCPUs (AMD EPYC)."]}}